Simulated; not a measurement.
{"formula": "Sr3SnSe4", "space_group": "Pmm2", "property": "Seebeck coefficient against doping and temperature", "of": {"carriers": "holes"}, "method": {"name": "Boltzmann equation at a constant relaxation time, on r²SCAN's bands with spin–orbit coupling and without rVV10", "program": "The DFT code and BoltzTraP2 26.3.1", "known_error": "In our tests on 18 doped crystals with gaps under 1 eV in r²SCAN, it missed 76 measured coefficients by 24 μV/K in the median, and nine in ten by under 100. Our checks add no k-points between the lines that a note describes, so a value can occasionally be off by several times what they show, above all where many bands cross near an edge, as in a supercell."}, "notes": ["Each mass is that of one parabolic band with as many holes and the same conductivity or Seebeck coefficient. Those are of the holes alone, and count the undoped crystal's own among them.", "While one sign of carrier conducts, the coefficient depends on how the relaxation time changes with energy, and not on its length. The second set of values has scattering in proportion to the density of states, which in doped crystals missed measurements by more, nearly always falling short, and sometimes had the wrong sign.", "The highest power factor is sought among the dopings of 10¹⁷ to 10²¹ per cm³ that give the coefficient the carriers' own sign, and leave the Fermi level within 0.5 eV of the gap.", "Doping only moves the Fermi level in the static crystal's bands, which is crude at 10²¹ per cm³. Phonon drag and polarons are left out, and whether the crystal can be so doped or so heated isn't calculated."], "caution": "Some of these results are doubtful; see the notes after them.", "structure": {"cell": {"a": 4.365, "b": 12.399, "c": 4.412}, "sites": [["Sr", "1a", 0, 0, 0], ["Sr", "2h", 0.5, 0.2528, 0.4968], ["Sn", "1b", 0, 0.5, 0.014], ["Se", "1c", 0.5, 0, 0.4998], ["Se", "1d", 0.5, 0.5, 0.4311], ["Se", "2g", 0, 0.2526, 0.9985]], "relaxed_in": "r²SCAN+rVV10", "starting_structure": "a calculated one from the Open Quantum Materials Database"}, "values": {"net_doping_per_cm3": [1e+18, 1e+19, 1e+20, 1e+21], "seebeck_coefficient_microvolt_per_K": {"300 K": [407, 212, 67, null], "600 K": [489, 294, 124, null], "900 K": [466, 349, 170, 65]}, "seebeck_coefficient_with_scattering_by_density_of_states_microvolt_per_K": {"300 K": [381, 189, 21, null], "600 K": [447, 250, 69, null], "900 K": [382, 291, 107, -7]}, "seebeck_coefficient_by_axis_microvolt_per_K": {"a": {"300 K": [414, 218, 70, null], "600 K": [497, 301, 129, null], "900 K": [468, 356, 175, 66]}, "b": {"300 K": [null, null, 72, null], "600 K": [null, null, 124, null], "900 K": [505, 366, 241, 185]}, "c": {"300 K": [402, 207, 64, null], "600 K": [483, 287, 119, null], "900 K": [465, 343, 164, 62]}}, "conductivity_over_relaxation_time_1e18_per_ohm_m_s": {"300 K": [0.098, 0.97, 8.2, null], "600 K": [0.089, 0.87, 7.8, null], "900 K": [0.089, 0.79, 7.2, 45]}, "conductivity_over_relaxation_time_by_axis_1e18_per_ohm_m_s": {"a": {"300 K": [0.13, 1.3, 12, null], "600 K": [0.12, 1.2, 12, null], "900 K": [0.13, 1.1, 11, 72]}, "b": {"300 K": [null, null, 0.046, null], "600 K": [null, null, 0.045, null], "900 K": [0.00066, 0.0059, 0.05, 1.3]}, "c": {"300 K": [0.16, 1.6, 13, null], "600 K": [0.14, 1.4, 12, null], "900 K": [0.14, 1.2, 11, 62]}}, "undoped_seebeck_coefficient_microvolt_per_K": {"600 K": -80, "900 K": -57}, "undoped_seebeck_coefficient_with_scattering_by_density_of_states_microvolt_per_K": {"600 K": -208, "900 K": -182}, "undoped_seebeck_coefficient_by_axis_microvolt_per_K": {"a": {"600 K": -109, "900 K": -77}, "b": {"600 K": null, "900 K": null}, "c": {"600 K": -54, "900 K": -37}}, "undoped_conductivity_over_relaxation_time_1e18_per_ohm_m_s": {"600 K": 0.0018, "900 K": 0.042}, "undoped_conductivity_over_relaxation_time_by_axis_1e18_per_ohm_m_s": {"a": {"600 K": 0.0026, "900 K": 0.063}, "b": {"600 K": null, "900 K": null}, "c": {"600 K": 0.0028, "900 K": 0.063}}, "undoped_carriers_of_each_sign_per_cm3": {"600 K": 9000000000000000.0, "900 K": 2.3e+17}, "fermi_level_below_the_valence_band_top_eV": {"300 K": [-0.06, 0.01, 0.14, null], "600 K": [-0.18, -0.05, 0.12, null], "900 K": [-0.31, -0.13, 0.09, 0.48]}, "conductivity_mass_in_electron_masses": {"300 K": [0.29, 0.29, 0.34, null], "600 K": [0.32, 0.32, 0.36, null], "900 K": [0.35, 0.36, 0.39, 0.63]}, "seebeck_mass_in_electron_masses": {"300 K": [0.51, 0.49, 0.49, null], "600 K": [0.49, 0.48, 0.51, null], "900 K": [0.5, 0.51, 0.53, 0.74]}, "highest_power_factor_over_relaxation_time_1e10_W_per_m_K2_s": {"300 K": 4.6, "600 K": 12, "900 K": 21}, "doping_at_that_power_factor_per_cm3": {"300 K": 2e+19, "600 K": 9e+19, "900 K": 2e+20}, "seebeck_coefficient_at_that_power_factor_microvolt_per_K": {"300 K": 165, "600 K": 128, "900 K": 140}, "gap_of_these_bands_eV": 0.83}, "ground_state": {"method": "r²SCAN+rVV10", "program": "dft", "energy_above_hull_meV_per_atom": 20, "magnetic_order": "none"}, "notes_on_the_results": {"notes": ["The undoped crystal's own electrons and holes change the coefficient by 10 μV/K or more up to 10¹⁸ per cm³ at 900 K, and the second set's often at heavier doping and lower temperature too. Those values hang on the gap, and on giving electrons and holes the same relaxation time. r²SCAN usually makes a gap too narrow. HSE06 gives these bands a gap of 0.98 eV.", "The bands have a gap of 0.83 eV, against a gap of 0.90 eV without spin–orbit coupling.", "The sums count the calculated bands' states within 1.2 eV of the band edges, with BoltzTraP2's limit on the Fermi function's argument (fd._FD_XMAX) set to 60. For the second set, our script finds the mean squared velocity at each energy in bins of 0.005 meV, on up to eight randomly shifted k-meshes.", "BoltzTraP2 interpolated the bands from 647 k-points that symmetry leaves distinct, and misses further points near the edges by about 2 meV. The crystal's lattice planes lie up to 12.4 Å apart, so each k-point near a band edge was put on a line of 16 across the zone, at right angles to those planes. As a check, the sums were repeated with lines of half as many, and with a Fourier series that is smoother from one line to the next, each time with other random shifts. That changes the given tables of Seebeck coefficients and conductivities by 5% or less, with a coefficient's size taken as at least 86 μV/K and at most 500. Any that it changes by over 5%, or doesn't give, is null, as is an axis's coefficient wherever its conductivity is. So is any mass or power factor that rests on one, or itself changes by over 10%, or whose best doping isn't settled.", "The undoped values hang on the gap, and the coefficient above all on the assumption that electrons and holes have the same relaxation time. At 600 K they hold only for a perfect crystal, since a real one's defects can outnumber so few carriers. At 300 K so few carriers cross the gap that they aren't given.", "A Seebeck coefficient is also null where the Fermi level would lie over 0.5 eV beyond the gap, which wasn't calculated.", "The values without an axis are for grains of all orientations side by side. It can conduct under 5% as well along b as it does at best, so the coefficient there is of little use, and a few carriers of the other sign can set it.", "The remaining notes are on the crystal's structure and ground state.", "At its size, the gap in r²SCAN+rVV10 is typically 20 to 40% too narrow, by our tests, and can be under half the real one."]}, "run_times": {"this_property": ["r²SCAN single point, 2 runs (8 atoms): 9 s (36 k-points) and 15 s (144 k-points) on 4 vCPUs (AMD EPYC).", "r²SCAN single point with band energies (8 atoms, 100 k-points, bands at 118 k-points): 17 s on 16 vCPUs (AMD EPYC).", "r²SCAN single point with band energies (8 atoms, 100 k-points, bands at 16 k-points): 22 s on 4 vCPUs (AMD EPYC).", "r²SCAN+SOC single point with band energies, 4 runs (8 atoms, 80 k-points): from 25 s (bands at 105 k-points) to 38 s (bands at 165 k-points) on 16 vCPUs (AMD EPYC), summing to 2.0 min.", "r²SCAN+SOC single point with band energies, 2 runs (8 atoms, 80 k-points): 3.8 min (bands at 144 k-points) and 3.9 min (bands at 145 k-points) on 4 vCPUs (Intel Xeon).", "BoltzTraP2, band interpolation and Boltzmann transport, 3 runs (8 atoms, 8 bands): from 18 s to 27 s (both of those: 647 irreducible k-points) on 4 vCPUs (AMD EPYC), summing to 69 s.", "Together these used 74 vCPU-minutes."]}}